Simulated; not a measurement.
{"formula": "Ag2NiVS4", "space_group": "P-42m", "property": "altermagnetism and spin splitting", "method": {"name": "r²SCAN", "program": "dft", "known_error": "Its classing of a given order agreed with a second analysis for all 137 antiferromagnets in our tests, so it is as sure as the calculated order and structure."}, "notes": ["The remaining notes are on the crystal's structure and ground state.", "r²SCAN's large moments can open a gap in a chalcogenide or pnictide of Fe, Co or Ni that is really a metal, as FeSe is, though a real gap may also be over twice as wide.", "r²SCAN can choose the wrong magnetic order, or give one to a crystal that really has none."], "caution": "The crystal's structure or ground state is in some doubt; see the notes after the results.", "structure": {"cell": {"a": 5.912, "c": 5.423}, "sites": [["Ag", "2e", 0.5, 0, 0], ["Ni", "1b", 0.5, 0.5, 0.5], ["V", "1d", 0.5, 0.5, 0], ["S", "4n", 0.2902, 0.2902, 0.2521]], "relaxed_in": "r²SCAN", "starting_structure": "a calculated one from the Open Quantum Materials Database"}, "values": {"is_altermagnet": false, "largest_spin_moment_within_a_sphere_μB": 0.77}, "ground_state": {"method": "r²SCAN", "program": "dft", "energy_above_hull_meV_per_atom": 26, "magnetic_order": "antiferromagnetic"}, "notes_on_the_results": {"notes": ["In the calculated order, spins are parallel out to 5.42 Å, and opposed in all of the Ni–Ni pairs at 5.91 Å and in all at 8.02 Å. The real crystal's pattern can be another.", "It isn't an altermagnet, since a translation takes one spin's atoms to the other's, which makes the two spins' bands the same at every k-point. None of the orders that were searched is one.", "The remaining notes are on the crystal's structure and ground state.", "In its magnetic order, a distortion shifts atoms by up to 0.05 Å, which is averaged out in the structure that is given."]}}